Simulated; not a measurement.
{"formula": "Mg3TeSe2", "space_group": "Cc", "property": "point defect", "of": {"defect": "Al on Mg's site", "site": ["Mg", "4a", 0.031, 0.4057, 0.0222]}, "method": {"name": "r²SCAN+rVV10 supercell at one k-point, searched from several starting structures in PBEsol, corrected for its size, and set against HSE06's band edges", "program": "VASP 6.6.1, with our DFT code for the band edges and the permittivity, and pydefect 0.10.1 for the correction", "known_error": "Twenty donors' levels were 0.15 eV from measured ones on average, but the seven deeper than 0.1 eV were 0.4 off and the worst 1.4; formation energies were 0.5 eV off for Schottky and Frenkel pairs, nearly all in halides, and a like calculation of neutral oxygen vacancies was 0.8 eV off."}, "notes": ["The remaining notes are on the crystal's structure and ground state.", "The gap in r²SCAN+rVV10 is typically 20 to 30% too narrow, by our tests.", "With spin–orbit coupling a gap in r²SCAN+rVV10 is usually too narrow, so it needn't be nearer the real one than the gap without."], "caution": "Some of these results are doubtful; see the notes after them.", "structure": {"cell": {"a": 7.461, "b": 12.939, "c": 7.452, "beta": 109.3}, "sites": [["Mg", "4a", 0, 0.0824, 0], ["Mg", "4a", 0.0262, 0.239, 0.5018], ["Mg", "4a", 0.031, 0.4057, 0.0222], ["Te", "4a", 0.3934, 0.086, 0.1308], ["Se", "4a", 0.3928, 0.2544, 0.6339], ["Se", "4a", 0.3947, 0.4175, 0.1332]], "relaxed_in": "r²SCAN+rVV10", "starting_structure": "a calculated one from the Alexandria database"}, "values": {"host_band_gap_eV": 3.24, "stable_charges": [1, 0], "further_charges_may_be_stable": true, "transition_levels": [{"charges": "+1/0", "above_valence_band_eV": null, "below_conduction_band_eV": null}], "formation_energy_with_fermi_level_at_valence_band_top_eV": {"+1": -1.75, "0": null, "-1": 4.34}, "formation_energy_with_fermi_level_in_mid_gap_eV": -0.12, "growth_for_these_energies": {"favours_the_defect": "most", "chemical_potentials_from_elements_at_0_K_eV": {"Al": 0.0, "Mg": -1.14}, "in_equilibrium_with": ["the phases into which the crystal would decompose, in its place", "elemental Al", "solid MgTe from the Materials Project", "solid MgAl₂Te₄ (structure by analogy)"]}, "unpaired_electrons": {"+1": 0, "0": 1}}, "ground_state": {"method": "r²SCAN+rVV10", "program": "our DFT code", "energy_above_hull_meV_per_atom": 27, "magnetic_order": "none"}, "notes_on_the_results": {"notes": ["Charges from +1 to −1 were calculated, in a supercell of 48 atoms whose images lie 11.4 Å apart. There, at one mean-value k-point, away from Γ, VASP relaxed twelve defect structures with PBEsol, and then, with r²SCAN+rVV10, the best at each charge that the defect held. A relaxation stops, often at its first step in the second functional, once it is predicted to gain under 4 meV more in the first or 8 meV in the second, and that gain is counted. One that runs out of steps may have up to 50 meV left. The size correction (after Kumagai and Oba) uses a static permittivity of 6.9 to 7.0 by axis. Of three sites it is on the one that is lowest at a charge of +1, by 0.11 and 0.13 eV in PBEsol. Its other charges were started only there, and on another site its levels may differ.", "Aligned by the mean electrostatic potential, HSE06's valence-band top lies 0.30 eV below r²SCAN+rVV10's, and its conduction-band bottom 0.01 eV above r²SCAN+rVV10's, whose gap is 2.93 eV with the supercell's settings. These values leave out spin–orbit coupling, which narrows the ground state's gap by 0.13 eV. Unless it is said below, a deep level stays put while those edges move, so its depth changes by that edge's shift.", "It isn't known whether the defect can turn negative.", "At a charge of +1, it has 2 Se at 2.43 Å and 2 Te at 2.62 to 2.64 Å, where Mg had 2 Se at 2.57 Å and 2 Te at 2.77 Å. At a charge of 0 the defect has the localised electron. 29% of its orbital is on one Al, with 37% in all on two Se and 15% on one Te nearby. The Al's 2 bonds to Se, of 2.43 Å, lengthen by 0.11 Å, and its 2 bonds to Te, of 2.62 to 2.64 Å, lengthen by between 0.10 and 0.17 Å. The Al moves 0.41 Å relative to those neighbours.", "At a charge of −1 it or the atoms near it can rearrange, but the best such structure that was found misses being stable by 0.07 eV where it comes nearest: it has 2 Se at 2.55 to 2.58 Å, 1 Te at 2.75 Å and 2 Mg at 2.82 to 2.99 Å, where Mg had 2 Se at 2.57 Å and 2 Te at 2.77 Å (of which 1 Te is now 3.86 Å away), and lies 1.3 Å off the site.", "These energies put the crystal 27 meV per atom above its competing phases of other formulas, which is within the functional's error, so it is taken as level with them, which narrows the chemical potentials' range or fixes them.", "The following capture's numbers are only for information, and aren't settled, since the energy of one of its two charges isn't. At a charge of 0 the defect can capture a hole from the valence-band top, which frees 2.78 eV. The atoms then move, by 6.2 amu^½ Å in mass-weighted distance, and give 0.99 eV to phonons, so the emission peaks at 1.79 eV. Of that relaxation, 0.12 eV is the correction for the cell's size, mostly for the ions' polarisation beyond it. The motion and its forces are only those within the cell. By the forces that set off that motion, the phonons' mean energy is 24 meV, and so the Huang–Rhys factor is 42. That makes the band 0.36 eV wide at half its height in the cold, and 0.55 eV at 300 K. The two states' parabolas cross 0.81 eV up, which is the classical barrier to capture without light. Any error in HSE06's gap passes into these energies.", "At a charge of 0 the electron is loosely trapped. In our tests such ones came out up to 1.1 eV deeper than in HSE06, so that charge's energy and levels aren't settled.", "These numbers aren't settled, and are only for information. With the Fermi level at the valence-band top, the formation energy came out at 1.03 eV at a charge of 0. A localised carrier's energy is from an orbital of the distorted cell without it, and moves with its band edge from r²SCAN to HSE06. Counted from the valence-band top, the runs put the level (+1/0) at 2.78 eV.", "With the Fermi level less than 1.75 eV above the valence-band top its energy is below zero, so it would form until it had pushed the Fermi level back.", "Only the nearest neighbours are listed, so longer bonds may be left out. HSE06 often makes so wide a gap too narrow, by a few tenths of an eV or, in the widest, by over 2 eV, so levels may lie further from one edge or both than is given, and one just inside the true gap may be missed. The edges' error also passes into the formation energies of charged states, and of those with a shallow or localised carrier."]}, "run_times": {"this_property": ["Our DFT code, r²SCAN single point, 2 runs (12 atoms): 14 s (3×3×3 k-mesh) and 37 s (5×5×5 k-mesh) on 4 vCPUs (AMD EPYC).", "Our DFT code, r²SCAN single point with band energies (12 atoms, 3×3×3 k-mesh, bands at 77 k-points): 17 s on 16 vCPUs (AMD EPYC).", "Our DFT code, r²SCAN single point with band energies, 2 runs (12 atoms): 19 s (3×3×3 k-mesh, bands at 10 k-points) and 27 s (4×4×4 k-mesh, bands at 4 k-points) on 4 vCPUs (AMD EPYC).", "Our DFT code, HSE06 single point with band energies (12 atoms, 3×3×3 k-mesh, bands at 2 k-points): 2.1 min on 16 vCPUs (AMD EPYC).", "Our DFT code, r²SCAN DFPT Γ-point phonons, permittivity and Born charges with their ground state (12 atoms, 3×3×3 k-mesh, further k-points of its own for the field's response): 74 s on 16 vCPUs (AMD EPYC).", "pydefect, finite-size charge corrections, 16 runs: 2 to 4 s each on 4 vCPUs (AMD EPYC), summing to 42 s.", "Its runs, timed or not, include those on the perfect crystal, and any on an element, but not those behind its hull of competing phases."]}}